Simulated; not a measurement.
{"series": "Ions by the loss of NH2 from Zr(NH2)₄₋ₙ(NMe2)ₙ, in the gas", "what_changes": "the number of NH2 ligands that NMe2 replaces, n", "about": "These values are gathered from the members' own records, and the series may have further members that aren't given here. A pair of members is compared in the methods that have both. The methods disagree on it if two put it in opposite orders, each by more than any stated margin, and it's otherwise too close to tell if one is within that margin. Signs are counted likewise. A percentage is null where the mean size is within the margin. Agreement between methods doesn't show that they're right.", "quantities": [{"quantity": "the threshold at 0 K of dissociative attachment, with the electron on what is lost, in eV", "methods_and_checks": ["A threshold is the least energy that an electron has to bring for the parts at rest, with no barrier or resonance calculated, and a negative one means that the step gives out energy. Single points in PySCF, in a triple-zeta basis with diffuse functions (quadruple zeta for CCSD(T)), on ωB97X-D3(BJ) structures, with a shared spin–orbit shift and, unless the value is vertical, zero-point energy. A member may never have been made. Each ion has the lowest form that any start reached. Other isomers weren't searched for, and may lie lower. Thresholds of attachment aren't checked against measurements."], "members": [{"member": "e⁻ + Zr(NH2)4 → Zr(NH2)3 + NH2⁻", "ωB97M-V": 3.6, "PBE0-D3(BJ)": 3.56, "r²SCAN-D4": 3.48, "B2GP-PLYP-D3(BJ)": 3.61, "CCSD(T)": 3.53}, {"member": "e⁻ + Zr(NH2)3(NMe2) → Zr(NH2)2(NMe2) + NH2⁻", "ωB97M-V": 3.59, "PBE0-D3(BJ)": 3.53, "r²SCAN-D4": 3.46, "B2GP-PLYP-D3(BJ)": 3.59, "CCSD(T)": 3.51}, {"member": "e⁻ + Zr(NH2)2(NMe2)2 → Zr(NH2)(NMe2)2 + NH2⁻", "ωB97M-V": 3.61, "PBE0-D3(BJ)": 3.55, "r²SCAN-D4": 3.48, "B2GP-PLYP-D3(BJ)": 3.61}], "agreement": {"margin": 0.05, "all methods": {"on_each_member's_sign": {"agree": 3, "disagree": 0}, "on_each_pair's_order": {"agree": 0, "disagree": 0, "too_close_to_tell": 3}}, "PBE0-D3(BJ) against ωB97M-V": {"on_each_member's_sign": {"agree": 3, "disagree": 0}, "on_each_pair's_order": {"agree": 0, "disagree": 0, "too_close_to_tell": 3}, "mean_difference": -0.0533, "mean_absolute_difference_as_percent_of_the_mean_size": 1.5, "mean_absolute_difference_in_changes_between_members_as_percent_of_their_mean_size": null}, "r²SCAN-D4 against ωB97M-V": {"on_each_member's_sign": {"agree": 3, "disagree": 0}, "on_each_pair's_order": {"agree": 0, "disagree": 0, "too_close_to_tell": 3}, "mean_difference": -0.127, "mean_absolute_difference_as_percent_of_the_mean_size": 3.5, "mean_absolute_difference_in_changes_between_members_as_percent_of_their_mean_size": null}, "B2GP-PLYP-D3(BJ) against ωB97M-V": {"on_each_member's_sign": {"agree": 3, "disagree": 0}, "on_each_pair's_order": {"agree": 0, "disagree": 0, "too_close_to_tell": 3}, "mean_difference": 0.00333, "mean_absolute_difference_as_percent_of_the_mean_size": 0.1, "mean_absolute_difference_in_changes_between_members_as_percent_of_their_mean_size": null}, "CCSD(T) against ωB97M-V": {"on_each_member's_sign": {"agree": 2, "disagree": 0}, "on_each_pair's_order": {"agree": 0, "disagree": 0, "too_close_to_tell": 1}, "mean_difference": -0.075, "mean_absolute_difference_as_percent_of_the_mean_size": 2.1, "mean_absolute_difference_in_changes_between_members_as_percent_of_their_mean_size": null}}}, {"quantity": "the threshold at 0 K of dissociative ionisation, in eV", "methods_and_checks": ["A threshold is the least energy that an electron has to bring for the parts at rest, with no barrier or resonance calculated, and a negative one means that the step gives out energy. Single points in PySCF, in a triple-zeta basis with diffuse functions (quadruple zeta for CCSD(T)), on ωB97X-D3(BJ) structures, with a shared spin–orbit shift and, unless the value is vertical, zero-point energy. A member may never have been made. Each ion has the lowest form that any start reached. Other isomers weren't searched for, and may lie lower. The check that follows covers only the members that are marked as within it. On 16 measured thresholds of dissociative ionisation (of halomethanes, three hydrides and three carbonyls), ωB97M-V is off by a mean of 0.25 eV (2.1%), which passes the limit of 3% that was set beforehand, as do its trends."], "members": [{"member": "e⁻ + Zr(NH2)4 → Zr(NH2)3⁺ + NH2 + 2 e⁻", "ωB97M-V": 9.99, "PBE0-D3(BJ)": 9.82, "r²SCAN-D4": 9.76, "B2GP-PLYP-D3(BJ)": 9.99, "CCSD(T)": 10.07}, {"member": "e⁻ + Zr(NH2)3(NMe2) → Zr(NH2)2(NMe2)⁺ + NH2 + 2 e⁻", "ωB97M-V": 9.76, "PBE0-D3(BJ)": 9.57, "r²SCAN-D4": 9.52, "B2GP-PLYP-D3(BJ)": 9.72, "CCSD(T)": 9.81}, {"member": "e⁻ + Zr(NH2)2(NMe2)2 → Zr(NH2)(NMe2)2⁺ + NH2 + 2 e⁻", "ωB97M-V": 9.62, "PBE0-D3(BJ)": 9.42, "r²SCAN-D4": 9.38, "B2GP-PLYP-D3(BJ)": 9.54}], "agreement": {"margin": 0.05, "all methods": {"on_each_member's_sign": {"agree": 3, "disagree": 0}, "on_each_pair's_order": {"agree": 3, "disagree": 0}}, "PBE0-D3(BJ) against ωB97M-V": {"on_each_member's_sign": {"agree": 3, "disagree": 0}, "on_each_pair's_order": {"agree": 3, "disagree": 0}, "mean_difference": -0.187, "mean_absolute_difference_as_percent_of_the_mean_size": 1.9, "mean_absolute_difference_in_changes_between_members_as_percent_of_their_mean_size": 8.1}, "r²SCAN-D4 against ωB97M-V": {"on_each_member's_sign": {"agree": 3, "disagree": 0}, "on_each_pair's_order": {"agree": 3, "disagree": 0}, "mean_difference": -0.237, "mean_absolute_difference_as_percent_of_the_mean_size": 2.4, "mean_absolute_difference_in_changes_between_members_as_percent_of_their_mean_size": 2.7}, "B2GP-PLYP-D3(BJ) against ωB97M-V": {"on_each_member's_sign": {"agree": 3, "disagree": 0}, "on_each_pair's_order": {"agree": 3, "disagree": 0}, "mean_difference": -0.04, "mean_absolute_difference_as_percent_of_the_mean_size": 0.4, "mean_absolute_difference_in_changes_between_members_as_percent_of_their_mean_size": 21.6}, "CCSD(T) against ωB97M-V": {"on_each_member's_sign": {"agree": 2, "disagree": 0}, "on_each_pair's_order": {"agree": 1, "disagree": 0}, "mean_difference": 0.065, "mean_absolute_difference_as_percent_of_the_mean_size": 0.7, "mean_absolute_difference_in_changes_between_members_as_percent_of_their_mean_size": 13.0}}}, {"quantity": "the threshold at 0 K of dissociative attachment, with the electron on what remains, in eV", "methods_and_checks": ["A threshold is the least energy that an electron has to bring for the parts at rest, with no barrier or resonance calculated, and a negative one means that the step gives out energy. Single points in PySCF, in a triple-zeta basis with diffuse functions (quadruple zeta for CCSD(T)), on ωB97X-D3(BJ) structures, with a shared spin–orbit shift and, unless the value is vertical, zero-point energy. A member may never have been made. Each ion has the lowest form that any start reached. Other isomers weren't searched for, and may lie lower. Thresholds of attachment aren't checked against measurements."], "members": [{"member": "e⁻ + Zr(NH2)4 → Zr(NH2)3⁻ + NH2", "ωB97M-V": 4.19, "PBE0-D3(BJ)": 4.07, "r²SCAN-D4": 4.03, "B2GP-PLYP-D3(BJ)": 4.06, "CCSD(T)": 3.95}, {"member": "e⁻ + Zr(NH2)3(NMe2) → Zr(NH2)2(NMe2)⁻ + NH2", "ωB97M-V": 4.16, "PBE0-D3(BJ)": 4.04, "r²SCAN-D4": 3.98, "B2GP-PLYP-D3(BJ)": 4.04, "CCSD(T)": 3.93}, {"member": "e⁻ + Zr(NH2)2(NMe2)2 → Zr(NH2)(NMe2)2⁻ + NH2", "ωB97M-V": 4.2, "PBE0-D3(BJ)": 4.08, "r²SCAN-D4": 4.01, "B2GP-PLYP-D3(BJ)": 4.08}], "agreement": {"margin": 0.05, "all methods": {"on_each_member's_sign": {"agree": 3, "disagree": 0}, "on_each_pair's_order": {"agree": 0, "disagree": 0, "too_close_to_tell": 3}}, "PBE0-D3(BJ) against ωB97M-V": {"on_each_member's_sign": {"agree": 3, "disagree": 0}, "on_each_pair's_order": {"agree": 0, "disagree": 0, "too_close_to_tell": 3}, "mean_difference": -0.12, "mean_absolute_difference_as_percent_of_the_mean_size": 2.9, "mean_absolute_difference_in_changes_between_members_as_percent_of_their_mean_size": null}, "r²SCAN-D4 against ωB97M-V": {"on_each_member's_sign": {"agree": 3, "disagree": 0}, "on_each_pair's_order": {"agree": 0, "disagree": 0, "too_close_to_tell": 3}, "mean_difference": -0.177, "mean_absolute_difference_as_percent_of_the_mean_size": 4.2, "mean_absolute_difference_in_changes_between_members_as_percent_of_their_mean_size": null}, "B2GP-PLYP-D3(BJ) against ωB97M-V": {"on_each_member's_sign": {"agree": 3, "disagree": 0}, "on_each_pair's_order": {"agree": 0, "disagree": 0, "too_close_to_tell": 3}, "mean_difference": -0.123, "mean_absolute_difference_as_percent_of_the_mean_size": 2.9, "mean_absolute_difference_in_changes_between_members_as_percent_of_their_mean_size": null}, "CCSD(T) against ωB97M-V": {"on_each_member's_sign": {"agree": 2, "disagree": 0}, "on_each_pair's_order": {"agree": 0, "disagree": 0, "too_close_to_tell": 1}, "mean_difference": -0.235, "mean_absolute_difference_as_percent_of_the_mean_size": 5.6, "mean_absolute_difference_in_changes_between_members_as_percent_of_their_mean_size": null}}}]}